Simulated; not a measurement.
{"formula": "MgGa2Te4", "space_group": "R-3m", "property": "electronic permittivity and Born charges", "method": {"name": "HSE06 perturbation theory, with the ions held, on the structure from r²SCAN+rVV10", "program": "dft", "known_error": "In our tests of HSE06 on 19 crystals without moments, the electronic permittivity was typically 2% from the measured one, and at worst 35% too low."}, "notes": ["The indices and the reflectance, at normal incidence, hold well below the gap and above the vibrations, and the polarisability is by Clausius and Mossotti's relation. A single permittivity is a mean over directions, and the single index and the reflectance follow from the mean electronic permittivity. The principal indices are listed lowest first, and the birefringence is their spread.", "Tensors have x along a and y in the plane of a and b, and a Born tensor is that of the atom at its site's listed position, with a row for each direction of the field. An element's sites are numbered in the structure's order.", "The structure's stability wasn't tested in HSE06.", "The remaining notes are on the crystal's structure and ground state.", "With spin–orbit coupling a gap in r²SCAN+rVV10 is usually too narrow, so it needn't be nearer the real one than the gap without."], "caution": "Some of these results are doubtful; see the notes after them.", "values": {"electronic_permittivity": 8.0, "refractive_index": 2.83, "principal_refractive_indices": [2.793, 2.847, 2.847], "birefringence": 0.055, "reflectance_below_the_gap": 0.228, "electronic_polarisability_Å3_per_formula_unit": 35.9, "electronic_permittivity_tensor": [[8.11, 0, 0], [0, 8.11, 0], [0, 0, 7.8]], "born_charges_e": [{"site": "Mg", "mean": 2.27, "tensor": [[2.47, 0, 0], [0, 2.47, 0], [0, 0, 1.87]]}, {"site": "Ga", "mean": 2.47, "tensor": [[2.7, 0, 0], [0, 2.7, 0], [0, 0, 2.02]]}, {"site": "Te1", "mean": -1.95, "tensor": [[-2.5, 0, 0], [0, -2.5, 0], [0, 0, -0.85]]}, {"site": "Te2", "mean": -1.66, "tensor": [[-1.43, 0, 0], [0, -1.43, 0], [0, 0, -2.1]]}]}, "structure": {"cell": {"a": 4.217, "c": 41.854}, "sites": [["Mg", "3a", 0, 0, 0], ["Ga", "6c", 0, 0, 0.2365], ["Te", "6c", 0, 0, 0.1251], ["Te", "6c", 0, 0, 0.2969]], "relaxed_in": "r²SCAN+rVV10", "starting_structure": "a guess, made by putting other elements into a known structure and scaling its cell"}, "ground_state": {"method": "r²SCAN+rVV10", "program": "dft", "energy_above_hull_meV_per_atom": 27, "magnetic_order": "none"}, "notes_on_the_results": {"notes": ["Those differ slightly, which adds to the error of any difference between the runs, and can by itself fail a check.", "The field's first k-mesh was too coarse, so HSE06's response is from a finer one.", "Where the gap without exact exchange is narrow or closed, as it is here, HSE06's electronic permittivity can be far off.", "Spin–orbit coupling closes the gap in r²SCAN+rVV10, so these values, which leave it out, may be far off.", "The remaining notes are on the crystal's structure and ground state.", "The crystal lies 27 meV per atom above another structure of this formula, one built by analogy with a form of ZnGa₂Te₄, in space group I-4.", "In r²SCAN+rVV10, a gap as narrow as this crystal's is often half the real one, or less."]}, "run_times": {"this_property": ["HSE06 single point (7 atoms, 49 k-points): 15 s on 16 vCPUs (Intel Xeon).", "HSE06 DFPT permittivity and Born charges with their ground state (7 atoms, 49 k-points): 15 min on 32 vCPUs (Intel Xeon).", "HSE06 DFPT permittivity and Born charges with their ground state (7 atoms, 128 k-points, further k-points of its own for the field's response): 9.2 min on 32 vCPUs (Intel Xeon).", "Together these used 13 vCPU-hours."]}}